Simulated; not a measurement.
{"formula": "La2Mg3", "space_group": "P4/mmm", "property": "orbital make-up of the electronic states", "method": {"name": "r²SCAN, with Löwdin's projections of the states", "program": "our DFT code", "known_error": "In our tests on 61 crystals, our DFT code and VASP agreed within 0.05 eV on a centre and 1 point on a share nine times in ten, but another choice of orbitals often changes a share by 10 to 60% of itself, and typically moves a centre by 0.1 eV, or by 0.3 for an early metal's d and 0.7 for a metal's p."}, "notes": ["Our DFT code projects the states on free atoms' orbitals, made orthogonal by Löwdin's method, and our own script averages over energy, so counts and shares are approximate.", "A shell's centre is the mean energy of the middle 80% of its filled states, over all its element's atoms, and its marks are the means around their 10% and 90% points. Its count includes its share of the bonds, so a formally empty shell has one too.", "Energies are from the Fermi level, and states are counted down to −12 eV, or −17 for La 5d. A shell may have gaps between its marks, so its centre is a mean and needn't be a level. Weight in a distant band can pull a mark far out, and the centre too.", "Densities of states are of both spins, and are converged to about 5%, except beside narrow peaks and in dips. Those at the Fermi level are averaged over about 0.1 eV, so beside a steep edge they take in its tail.", "The rest of the states lies in shells that aren't named, such as most elements' outer s, or in no orbital, as between the atoms. Most metals' empty p shells aren't projected on, so their neighbours' counts and shares take in part of that weight.", "The d shell of La is wide enough to take in part of the neighbours' states, so its weight in the filled states and at the Fermi level can be too high.", "The f shell of La is empty in the free atom, so its count is mixed in from other states, and its weight in the filled states and at the Fermi level depends much on the projection."], "caution": "The crystal's structure or ground state is in some doubt; see the notes after the results.", "values": {"filled_shells": {"La 5d": {"electrons_per_atom": 2.8, "centre_eV": -1.11, "lower_mark_eV": -2.7, "upper_mark_eV": -0.2}, "La 4f": {"electrons_per_atom": 0.1, "centre_eV": -0.63, "lower_mark_eV": -1.8, "upper_mark_eV": -0.1}}, "states_at_the_fermi_level_per_eV_per_atom": 0.71, "mean_states_per_eV_per_atom_in_ranges_from_the_fermi_level": {"−1.5 to 0 eV": 0.82, "−0.3 to 0 eV": 0.84, "0 to 0.3 eV": 0.66, "0 to 1.5 eV": 0.96}, "shares_at_the_fermi_level_percent": {"La 5d": 65, "La 4f": 6, "the rest": 30}, "states_at_the_fermi_level_per_eV_per_atom_of_its_element": {"La 5d": 1.14, "La 4f": 0.099}}, "structure": {"cell": {"a": 3.91, "c": 19.6}, "sites": [["La", "2g", 0, 0, 0.1917], ["La", "2g", 0, 0, 0.3955], ["Mg", "1a", 0, 0, 0], ["Mg", "1d", 0.5, 0.5, 0.5], ["Mg", "2h", 0.5, 0.5, 0.0831], ["Mg", "2h", 0.5, 0.5, 0.2934]], "relaxed_in": "r²SCAN", "starting_structure": "a calculated one from the Alexandria database"}, "ground_state": {"method": "r²SCAN", "program": "our DFT code", "energy_above_hull_meV_per_atom": 53, "magnetic_order": "ferrimagnetic", "kind_of_order_is_decided_in_this_method": false}, "notes_on_the_results": {"notes": ["Within 1.5 eV of the Fermi level the density of states, per eV and atom and averaged over about 0.1 eV, is highest (1.38) at the upper end of that range. Within 1.5 eV of the Fermi level it is lowest (0.37) at the lower end of that range.", "The remaining notes are on the crystal's structure and ground state.", "The magnetic order is undecided, since the lowest states are too close to rank with confidence. DFT often gives a metal weak moments that the real one lacks, so this one's may not be real."]}, "run_times": {"this_property": ["Our DFT code, r²SCAN single point with density of states (10 atoms, 243 k-points, 1,156-point k-mesh for the density of states, spin-polarised): 48 s on 16 vCPUs (AMD EPYC)."]}}